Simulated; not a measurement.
{"material": "amorphous Ge₃₀Se₄₂Te₂₈", "family": "selector and phase-change alloys", "design": {"base": "Se", "second": "Te", "second_percent": 28, "third": "Ge", "third_percent": 30, "fourth": null, "fourth_percent": 0}, "nominal_atomic_percent": {"Ge": 30.0, "Se": 42.0, "Te": 28.0}, "method": "A learned potential (a NEP) cooled 6 melts of about 100 atoms (starting temperature 1200 K) at 0.7 K/ps, under 0.3 GPa, and another, PET-MAD, annealed them. r²SCAN+rVV10 then relaxed each glass's atoms and volume at 0 K. The melts were cooled under a load, which was chosen to bring six trial glasses near their measured densities. So fast a quench leaves more disorder than a real glass has, and the composition may really crystallise or unmix. VASP then calculated the cells in r²SCAN+rVV10 at one k-point, without spin. A cell counts as relaxed if no force is over 0.15 eV/Å. A learned potential proposes how the ions follow a strain or a field, and directions in which it slides are pinned. That can leave one cell's modulus a fifth too high. The moduli are Voigt's averages, an upper bound. Neighbours are counted within 0.4 Å of the sum of their covalent radii but not across four-membered rings, and their means are over the atoms. The mean bond length averages each kind of bond's median. The formation energy is from the elements' crystals and molecules, whose runs had their own cutoff and k-meshes, with no correction. The electrons' responses are plain r²SCAN's. The spectrum is of independent electrons on a finer mesh, with the empty bands raised by HSE06's shift. Tauc's line is fitted where α is 100,000 to 400,000 per cm. The index is at 1550 nm, from that spectrum alone. The index leaves out the defects' absorption, below the Tauc gap or under 0.25 eV in r²SCAN. A nearly gapless cell's index can be a fifth from the others'.", "check_against_measurements": {"summary": "Against measurements on chalcogenide films and glasses, this method's mean error, and its root-mean-square error in a change, were: density 3% low and 4% (32 cases, and 1 with no value); Young's modulus 14% low and 20% (32 cases); index 7% high and 11% (18 cases); dielectric constant κ 4% high and 24% (8 cases, and 2 with no value); Tauc gap 22% low and 29% (27 cases). Over amorphous materials of all sorts, they were 1% high and 2% for 50 bond lengths, and 1% high and 13% for 53 coordination numbers. Between like materials the Tauc gap did no better than predicting no change. There were too few cases to judge dielectric constant κ. No formation energy or thermal conductivity was compared.", "properties": {"density": {"bar": "met", "least_change_taken_as_resolved": "10%"}, "Young's modulus": {"bar": "missed, with an error in a change of 20%, against a bar of 13% and 44% for predicting no change", "least_change_taken_as_resolved": "22%"}, "refractive index": {"bar": "missed, with an error in a change of 11%, against a bar of 3.5% and 22% for predicting no change", "least_change_taken_as_resolved": "13%"}, "mean bond length": {"bar": "missed, with an error in a change of 2.7% among films, against a bar of 2% and 22% for predicting no change", "least_change_taken_as_resolved": "4%"}, "mean coordination number": {"bar": "missed, with an error in a change of 13% (15% among films), against a bar of 10% and 69% for predicting no change", "least_change_taken_as_resolved": "17%"}}, "failed": {"Tauc gap, between like materials": "an error in a change of 29%, against a bar of 9% and 24% for predicting no change"}}, "remarks": ["Tauc's line is fitted to the cells' mean r²SCAN spectrum of independent electrons, raised by that much, where α is 100,000 to 400,000 cm⁻¹."], "density_g_per_cm3": {"mean": 4.71, "standard_error": 0.034, "cells": 6}, "youngs_modulus_gpa": {"mean": 17.511, "standard_error": 0.7, "cells": 6}, "refractive_index": {"mean": 3.102, "standard_error": 0.062, "cells": 4}, "static_dielectric_constant": {"mean": 13.903, "standard_error": 0.745, "cells": 4}, "tauc_gap_ev": {"mean": 0.977, "standard_error": 0.033, "cells": 4}, "mean_coordination": {"mean": 2.61, "standard_error": 0.009, "cells": 6}, "mean_bond_length_angstrom": {"mean": 2.492, "standard_error": 0.002, "cells": 6}, "formation_energy_ev_per_atom": {"mean": -0.092, "standard_error": 0.002, "cells": 6}, "reuss_lower_bound_on_youngs_modulus_gpa": 14.912, "neighbours": {"Ge": {"Ge": {"number": 0.1, "median_distance_angstrom": 2.507}, "Se": {"number": 2.644, "median_distance_angstrom": 2.39}, "Te": {"number": 1.089, "median_distance_angstrom": 2.625}}, "Se": {"Ge": {"number": 1.889, "median_distance_angstrom": 2.39}, "Se": {"number": 0.024, "median_distance_angstrom": 2.352}, "Te": {"number": 0.131, "median_distance_angstrom": 2.562}}, "Te": {"Ge": {"number": 1.167, "median_distance_angstrom": 2.625}, "Se": {"number": 0.196, "median_distance_angstrom": 2.562}, "Te": {"number": 0.786, "median_distance_angstrom": 2.797}}}, "spectrum": {"note": "Near and below the gap it includes the defect states that so fast a quench leaves.", "photon_energy_ev": [0.5, 1.0, 1.5, 2.0, 2.5, 3.0, 3.5, 4.0], "epsilon_2": [0.002, 0.372, 2.78, 5.553, 7.401, 8.055, 7.599, 7.404]}, "notes_on_the_results": {"remarks": ["HSE06's highest filled and lowest empty levels at Γ, which may be a defect's, lie 0.79, 1.03, 1.10, 0.78 eV apart in the cells. It puts the six levels on each side of the gap 0.43 eV further apart, on average, than r²SCAN does.", "The cells' own indices are 3.125, 2.918, 3.143, 3.214, and those cells' mean density is 4.689 g/cm³."]}, "run_times": ["melt and quench on a learned NEP in LAMMPS, and an anneal on PET-MAD-S 1.6, 6 runs (100 atoms): 816 to 1,136 s each on 4 vCPUs (AMD EPYC, Intel Xeon).", "r²SCAN+rVV10 relaxation in VASP, 6 runs (100 atoms): 544 to 1,751 s each on 16 vCPUs (AMD EPYC, Intel Xeon).", "r²SCAN response to a field in VASP, 4 runs (100 atoms): 1,873 to 3,301 s each on 16 vCPUs (AMD EPYC).", "r²SCAN+rVV10 force constants in VASP, 4 runs (100 atoms): 467 to 850 s each on 16 vCPUs (AMD EPYC, Intel Xeon).", "r²SCAN+rVV10 elastic constants in VASP, 6 runs (100 atoms): 716 to 2,013 s each on 16 vCPUs (AMD EPYC, Intel Xeon).", "HSE06 levels in VASP, 4 runs (100 atoms): 177 to 261 s each on 16 vCPUs (AMD EPYC, Intel Xeon).", "r²SCAN optical spectrum in VASP, 4 runs (100 atoms): 427 to 815 s each on 16 vCPUs (AMD EPYC)."]}